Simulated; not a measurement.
{"formula": "MnPt6In", "space_group": "P4/mmm", "property": "plasma frequency and Fermi velocity", "method": {"name": "r²SCAN", "program": "The DFT code and BoltzTraP2 26.3.1", "known_error": "In our tests on 28 metals, its plasma frequencies missed the measured ones by 13% in the median and were mostly too high, most of all in the magnets Fe and FeSn, at 1.7 and 2.6 times the measured."}, "notes": ["BoltzTraP2 interpolated the bands from 1014 irreducible k-points. The sums over the Fermi surface are at 300 K, without spin–orbit coupling. The plasma frequency is Drude's, unscreened. All electrons are taken to have one mean free path λ, which isn't calculated. Correlations that make electrons heavier are left out.", "These are the figures of the magnetic order that is given, and can change much with that order.", "The remaining notes are on the crystal's structure and ground state.", "r²SCAN can give a metal moments that are too large, or that the real one lacks, and can choose the wrong order."], "structure": {"cell": {"a": 3.965, "c": 7.922}, "sites": [["Mn", "1a", 0, 0, 0], ["Pt", "1c", 0.5, 0.5, 0], ["Pt", "1d", 0.5, 0.5, 0.5], ["Pt", "4i", 0, 0.5, 0.2416], ["In", "1b", 0, 0, 0.5]], "relaxed_in": "r²SCAN", "starting_structure": "a calculated one from the Alexandria database"}, "values": {"plasma_frequency_eV": 5.26, "rms_fermi_velocity_1e5_m_per_s": 4.55, "resistivity_times_mean_free_path_1e-16_ohm_m2": 9.0, "lowest_plasma_frequency_eV": 5.07, "highest_plasma_frequency_eV": 5.35, "resistivity_times_mean_free_path_along_best_axis_1e-16_ohm_m2": 8.8, "resistivity_times_mean_free_path_along_worst_axis_1e-16_ohm_m2": 9.44, "spin_polarisation_of_current_percent": 19}, "ground_state": {"method": "r²SCAN", "program": "dft", "energy_above_hull_meV_per_atom": 5, "magnetic_order": "ferromagnetic"}, "notes_on_the_results": {"notes": ["The plasma frequency is 5.35 eV in the ab plane and 5.07 along c, with a root mean square of 5.26.", "The resistivity times λ is 8.80 × 10⁻¹⁶ Ω m² in the ab plane and 9.44 along c, with a harmonic mean of 9.00.", "The mean plasma frequency is 4.05 eV for the majority spin and 3.35 eV for the minority spin, which add in squares. In these sums the two spins have 0.46 and 0.33 states per eV and atom, with root-mean-square velocities of 4.59 and 4.48 × 10⁵ m/s. With one relaxation time, the current's spin polarisation is 19%, in favour of the majority spin."]}, "run_times": {"this_property": ["r²SCAN single point with band energies, 8 runs (8 atoms, 810 k-points, spin-polarised): from 14 s (bands at 72 k-points) to 27 s (bands at 320 k-points) on 16 vCPUs (AMD EPYC), summing to 2.8 min.", "BoltzTraP2, band interpolation and Boltzmann transport, 4 runs (8 atoms, 16 bands): from 13 s (72 irreducible k-points) to 32 s (1,014 irreducible k-points) on 4 vCPUs (AMD EPYC), summing to 77 s.", "Together these used 49 vCPU-minutes."]}}